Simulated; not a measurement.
{"formula": "C6H6Br2Cl2CuN4", "space_group": "C2/c", "property": "refractive index and optical absorption", "method": {"name": "r²SCAN+rVV10 by independent particles, moved to HSE06's gap, without excitons, local fields, phonons or spin–orbit coupling", "program": "dft", "known_error": "We have no test on magnets, and in our tests on 54 other crystals with direct gaps over 1.2 eV, it missed the refractive index measured below the gap by 3% on average."}, "notes": ["The onsets share the error of HSE06's gap. In our tests on 44 magnetic insulators of 3d metals, HSE06 missed the measured gap, mostly an edge of absorption, by 0.7 eV on average, and was usually too wide.", "The remaining notes are on the crystal's structure and ground state.", "r²SCAN binds monovalent Cu in halides too weakly against divalent Cu and the metal, by 0.3 to 0.5 eV for each Cu atom in our tests against measurement. So it makes the real CuCl, CuBr and CuI unstable, and halides with less Cu too stable.", "Without a U, the gap in r²SCAN+rVV10 of a compound with moments on an open d shell can be several times too narrow.", "r²SCAN+rVV10 can choose the wrong magnetic order, or give one to a crystal that really has none."], "caution": "Some of these results are doubtful; see the notes after them.", "values": {"refractive_index_at_long_wavelengths": 1.79, "electronic_permittivity": 3.22, "refractive_index_at_589_nm": 1.87, "refractive_index_at_589_nm_by_polarisation": {"at 5° from b": 1.81, "at 10° from c": 1.81, "nearly perpendicular to the bc plane": 1.99}, "birefringence_at_long_wavelengths": 0.094, "birefringence_at_589_nm": 0.181, "abbe_number": null, "onset_of_direct_absorption_at_1_per_μm_eV": 2.71, "onset_above_band_gap_eV": 0.04, "onset_of_direct_absorption_at_10_per_μm_eV": 2.71, "direct_absorption_at_589_nm_per_μm": 0, "efficiency_of_an_ideal_solar_cell_0.5_μm_thick_by_direct_absorption_percent": 8.3}, "structure": {"cell": {"a": 8.092, "b": 12.46, "c": 11.583, "beta": 90.01}, "sites": [["Cu", "4e", 0, 0.1349, 0.25], ["C", "8f", 0.0223, 0.2605, 0.0409], ["C", "8f", 0.1061, 0.1744, 0.5973], ["C", "8f", 0.1135, 0.1157, 0.498], ["N", "8f", 0.0202, 0.2661, 0.5706], ["N", "8f", 0.0328, 0.1708, 0.4115], ["H", "8f", 0.0105, 0.3273, 0.8751], ["H", "8f", 0.1544, 0.1594, 0.6824], ["H", "8f", 0.1711, 0.0392, 0.4827], ["Br", "8f", 0.223, 0.4312, 0.7763], ["Cl", "8f", 0.1228, 0.3598, 0.1116]], "relaxed_in": "r²SCAN+rVV10", "starting_structure": "a measured one from the Crystallography Open Database"}, "ground_state": {"method": "r²SCAN+rVV10", "program": "dft", "energy_above_hull_meV_per_atom": 232, "magnetic_order": "antiferromagnetic"}, "notes_on_the_results": {"notes": ["Every transition is moved up by 1.48 eV, which makes the least direct gap 2.71 eV, as in HSE06. The band gap in HSE06 is 2.67 eV, and without phonons nothing is absorbed between the two.", "The transition across r²SCAN+rVV10's least direct gap is weak: its Kane energy 2|p|²/m is 0.09 eV, as a mean over polarisations. Several states lie at each end, and the Kane energy is summed over those at one end. No transition at that point up to 3.0 eV higher has a mean Kane energy of 1 eV. But absorption is strong just above that gap, so the transition across the least direct gap doesn't describe the edge.", "Some polarisation reaches 1 per μm at 2.71 eV, and at 2.93 eV all of them do, a spread of 0.22 eV. The first polarisation lies at 4° from a and the last at 10° from b, 86° apart.", "Up to 10 eV, the mean ε₂, smoothed by 0.1 eV, has 5 peaks, of which the lowest in energy and the most prominent are 1.4 at 3.9 eV, 0.56 at 5.5 eV, 5.6 at 6.6 eV and 3.1 at 8.0 eV.", "The mean index rises by 0.1507 from 656 to 486 nm, for an Abbe number of 5.8, which doesn't count, since the crystal absorbs at or near those wavelengths.", "Sunlight (AM1.5G) offers 4.3 mA/cm² above the band gap of 2.67 eV, of which a film 500 nm thick on a mirror, with no reflection at its front, absorbs 3.8. With only the radiative loss of a perfect absorber with that gap, a film's efficiency would be 8.3%. That is as uncertain as the absorption near the edge.", "The shift exceeds the gap that it corrects, so the strength of the absorption near the edge is uncertain. Where that absorption is strong, the index is uncertain too, even at long wavelengths. In a magnet one shift for all transitions is crude, and those within an ion's own shell, which colour many such crystals, are missing. Local fields, which are strong in a molecule or a molecular ion, would lower the index most along its bonds, and can halve the birefringence.", "The remaining notes are on the crystal's structure and ground state.", "Its volume ends 7% smaller than in the measured structure from which it began. The calculation leaves out thermal and zero-point expansion."]}, "run_times": {"this_property": ["HSE06 single point with band energies (84 atoms, 4 k-points, bands at 7 k-points, spin-polarised): 2.1 min on 32 vCPUs (Intel Xeon).", "r²SCAN+rVV10 single point with independent-particle optics (84 atoms, 48 k-points, 443 bands, k·p interpolation between the k-points, spin-polarised): 7.0 min on 16 vCPUs (Intel Xeon).", "r²SCAN+rVV10 single point with independent-particle optics (84 atoms, 48 k-points, 1 k-point for the optics, 106 empty bands, spin-polarised): 15 min on 16 vCPUs (Intel Xeon).", "Together these used 7.0 vCPU-hours."]}}